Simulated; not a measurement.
{"formula": "C30H14F10", "space_group": "P-1", "property": "Bader charges", "method": {"name": "r²SCAN+rVV10, with Bader's analysis of the density", "program": "our DFT code", "known_error": "In our tests on over 100 crystals, our DFT code's and VASP's mean charges of an element differed by 0.01 e in the median, and by about 0.3 e at most, in perchlorates, where our DFT code's match a calculation with all the electrons."}, "notes": ["Sites are numbered by element in the order of the structure's list, and are given only where an element's atoms differ by 0.05 e or more.", "A Bader charge is not an oxidation state: in a salt it's usually smaller, and in an alloy it also counts how the atoms share the space.", "Our own script averages the atoms' charges, and gives any maximum of the density on a bond between two like atoms of a non-metal or metalloid to those atoms."], "caution": "The crystal's structure or ground state is in some doubt; see the notes after the results.", "values": {"mean_charges_e": {"C": 0.2, "H": 0.06, "F": -0.67}, "charges_of_unlike_sites_e": {"C1": 0.64, "C2": -0.02, "C3": -0.04, "C4": -0.01, "C5": 0.58, "C6": 0.08, "C7": -0.05, "C8": -0.01, "C9": 0.67, "C10": 0.59, "C11": -0.01, "C12": -0.04, "C13": 0.64, "C14": -0.03, "C15": -0.04}, "mean_basin_volumes_Å3": {"C": 9.7, "H": 6.3, "F": 15.3}}, "structure": {"cell": {"a": 5.953, "b": 7.264, "c": 12.818, "alpha": 79.56, "beta": 83.49, "gamma": 86.35}, "sites": [["C", "2i", 0.0087, 0.0162, 0.1897], ["C", "2i", 0.033, 0.2061, 0.5226], ["C", "2i", 0.0459, 0.5189, 0.7461], ["C", "2i", 0.0536, 0.6777, 0.5591], ["C", "2i", 0.0657, 0.0389, 0.704], ["C", "2i", 0.0671, 0.8499, 0.3691], ["C", "2i", 0.0607, 0.5288, 0.1515], ["C", "2i", 0.0671, 0.3719, 0.3357], ["C", "2i", 0.2258, 0.9645, 0.1514], ["C", "2i", 0.2862, 0.8014, 0.327], ["C", "2i", 0.2863, 0.4692, 0.1257], ["C", "2i", 0.2944, 0.3154, 0.3101], ["C", "2i", 0.365, 0.8565, 0.2208], ["C", "2i", 0.3926, 0.523, 0.0181], ["C", "2i", 0.3999, 0.3613, 0.2083], ["H", "2i", 0.0305, 0.3853, 0.9099], ["H", "2i", 0.2029, 0.1464, 0.5088], ["H", "2i", 0.2197, 0.4708, 0.7281], ["H", "2i", 0.2231, 0.6151, 0.549], ["H", "2i", 0.2852, 0.6087, 0.9637], ["H", "2i", 0.3905, 0.2342, 0.3709], ["H", "2i", 0.426, 0.6867, 0.8078], ["F", "2i", 0.1261, 0.881, 0.8768], ["F", "2i", 0.2765, 0.9825, 0.6711], ["F", "2i", 0.2977, 0.0183, 0.0494], ["F", "2i", 0.4289, 0.6971, 0.3899], ["F", "2i", 0.4261, 0.1948, 0.8158]], "relaxed_in": "r²SCAN+rVV10", "starting_structure": "a measured one from the Crystallography Open Database"}, "ground_state": {"method": "r²SCAN+rVV10", "program": "our DFT code", "energy_above_hull_meV_per_atom": 321, "magnetic_order": "none"}, "notes_on_the_results": {"notes": ["The remaining notes are on the crystal's structure and ground state.", "Its volume ends 5% smaller than in the measured structure from which it began. The calculation leaves out thermal and zero-point expansion.", "In our tests on crystals of molecules, so narrow a gap in r²SCAN+rVV10 was typically 25 to 40% narrower than HSE06's, which may itself be too narrow."]}, "run_times": {"this_property": ["Our DFT code, r²SCAN+rVV10 single point with Bader charges (54 atoms, 80 k-points): 29 s on 16 vCPUs (Intel Xeon)."]}}